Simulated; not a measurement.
{"formula": "Na3Ag3NiF8", "space_group": "R-3m", "property": "relaxed structure and formation energy", "method": {"name": "r²SCAN+U (U = 2.4 eV on Ni)", "program": "dft", "known_error": "On oxides and halides with a U in our tests, it missed measured formation enthalpies by 0.03 eV per atom and volumes by 1% on average. Its competing phases and elements may have used any of our builds. Put on one zero, their energies agreed within 0.13 meV per atom in nine of ten, but about one magnetic run in fifty ended in another state."}, "notes": ["A learned potential took the relaxation's first steps, and DFT finished it. No distortion of lower symmetry was looked for, except any that an order of spins or orbitals brings, so the crystal may be unstable against one.", "The hull is built from a list of measured and predicted phases of these elements, in the same method. Most of those were relaxed by a learned potential and then loosely by DFT, which in a few left the potential's cell as it was.", "The energies of the metals with a U, and of O₂, F₂ and Cl₂, each have a shift that is fitted to measured formation enthalpies.", "In our tests on fluorides of Cr and Co, the method favoured the metal's higher valence by about 0.2 eV per metal atom, which bears on the energy above the hull.", "A label such as F1 counts that element's sites, in the structure's order.", "The formation energy is relative to bcc Na, fcc Ag, Ni's fitted energy and F₂'s fitted energy.", "Our list of phases has no other structure of this formula, so none was compared.", "In our tests on five chlorides and bromides, the gap in r²SCAN with a U was up to 1.5 eV too narrow. We have tested no fluoride, whose gap may be several eV too narrow.", "r²SCAN+U can choose the wrong magnetic order, or give one to a crystal that really has none."], "caution": "Some of these results are doubtful; see the notes after them.", "values": {"formation_energy_eV_per_atom": -2.109, "energy_above_hull_meV_per_atom": 19, "band_gap_eV": 2.29, "gap_is_direct": false, "least_direct_gap_eV": 2.32, "density_g_per_cm3": 4.79, "volume_Å3_per_atom": 13.94, "magnetic_order": "ferromagnetic", "kind_of_order_is_decided_in_this_method": false, "net_moment_μB_per_formula_unit": 2.0, "dimensions_of_bonding": 3, "is_polar": false, "nearest_neighbours_Å": {"Ni–F": 2.02, "Na–F": 2.25, "Ag–F": 2.48}, "neighbours": {"Na": "6 F (2 at 2.25 and 4 at 2.29 Å) [NaF₆ octahedron, angles 76 to 104°]", "Ag": "6 F at 2.48 Å [AgF₆ octahedron, angles 71 to 109°]", "Ni": "6 F at 2.02 Å [NiF₆ octahedron]", "F1": "3 Na at 2.25 Å and 3 Ag at 2.48 Å", "F2": "1 Ni at 2.02 Å, 2 Na at 2.29 Å and 2 Ag at 2.48 Å"}, "shortest_distances_of_other_pairs_Å": {"Na–Na": 3.24, "Na–Ni": 3.24, "Ag–Ag": 3.24, "Na–Ag": 3.44, "Ag–Ni": 3.44}, "lowest_mixture_of_other_formulas": [{"formula": "AgF", "space_group": "P6_3/mmc", "share_of_atoms": 0.4, "formation_energy_eV_per_atom": -1.169, "structure_is_from": "our own calculations"}, {"formula": "Na6NiF8", "space_group": "Fm-3m", "share_of_atoms": 0.4, "formation_energy_eV_per_atom": -2.846, "structure_is_from": "Alexandria"}, {"formula": "NaNiF3", "space_group": "Pnma", "share_of_atoms": 0.2, "formation_energy_eV_per_atom": -2.61, "structure_is_from": "the Materials Project"}], "energy_above_that_mixture_meV_per_atom": 19}, "structure": {"cell": {"a": 6.471, "c": 17.301}, "sites": [["Na", "9d", 0.5, 0, 0.5], ["Ag", "9e", 0.5, 0, 0], ["Ni", "3b", 0, 0, 0.5], ["F", "6c", 0, 0, 0.2387], ["F", "18h", 0.1476, 0.8524, 0.5665]], "relaxed_in": "r²SCAN+U (U = 2.4 eV on Ni)", "before_relaxation": {"source": "a calculated one from the Alexandria database", "space_group": "C2/m", "cell": {"a": 11.489, "b": 6.604, "c": 6.881, "beta": 121.83}, "sites": [["Na", "2a", 0, 0, 0], ["Na", "4e", 0.25, 0.25, 0], ["Ag", "2d", 0, 0.5, 0.5], ["Ag", "4f", 0.25, 0.25, 0.5], ["Ni", "2b", 0, 0.5, 0], ["F", "4i", 0.2336, 0, 0.216], ["F", "4i", 0.2902, 0, 0.8022], ["F", "8j", 0.0106, 0.2811, 0.8011]]}}, "notes_on_the_results": {"notes": ["Another state ties with parallel spins, which are shown by convention.", "The lowest orders that were compared lie within 1 meV per magnetic atom of each other, so in this method the crystal would order only below about 10 K, if at all, unless other pairs of spins couple more strongly.", "The crystal's relaxation began in space group C2/m with 15 atoms in the primitive cell, and ended within 0.03 Å of the higher symmetry of space group R-3m.", "Through its 6 F, Na shares edges with 4 Na, 4 Ag and 2 Ni, and corners with 6 Ag. Through its 6 F, Ag shares edges with 4 Na, 4 Ag and 2 Ni, and corners with 6 Na. Through its 6 F, Ni shares edges with 6 Na and 6 Ag.", "The AgF in the mixture lies 20 meV per atom below a measured form, which is in space group Fm-3m (COD 9008598).", "The magnetic order is undecided, since the lowest states are too close to rank with confidence.", "Occupations of the d shells' natural orbitals, out of 1 for each spin, with U = 2.4 eV on Ni: Ni, majority 1.00 × 5 and minority 1.00 × 3, 0.11 × 2.", "The band gap runs from the top of the valence bands at Γ in the minority spin to the bottom of the conduction bands at Γ in the other. The least direct gap within one spin lies at Γ."]}, "run_times": {"relaxation_and_ground_state": ["The learned potential PET-OMat, first guess at the structure, which DFT may not use (15 atoms): 10 s on 4 vCPUs (AMD EPYC).", "r²SCAN+U single point, 4 runs (15 atoms, 48 k-points): from 24 s (light settings) to 41 s (spin-polarised) on 4 vCPUs (Intel Xeon), summing to 2.0 min.", "r²SCAN+U single point, 4 runs (30 atoms, spin-polarised): from 11 s (24 k-points, light settings) to 61 s (90 k-points) on 16 vCPUs, summing to 1.8 min.", "r²SCAN+U relaxation, 3 runs (spin-polarised): from 15 s (15 atoms, 48 k-points, 7 steps) to 38 s (30 atoms, 24 k-points, 5 steps) on 16 vCPUs (Intel Xeon), summing to 85 s.", "r²SCAN+U single point with band energies, 2 runs (15 atoms, 180 k-points, spin-polarised): 16 s (bands at 5 k-points) and 31 s (bands at 110 k-points) on 16 vCPUs (Intel Xeon).", "Together these used 72 vCPU-minutes."]}}